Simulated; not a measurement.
{"property": "core-level binding energies and their shifts (XPS)", "surface": "hydroxylated monoclinic ZrO₂(-111), with 4.5 bridging OH per nm²", "species": "HCOOH (formic acid), after a reaction on the surface. It is split into CHO2 (bonded to the surface's Zr) and H (bonded to the surface's O). Within the adsorbate 1 O–H bond opened. Within the slab 2 Zr–O bonds opened and 1 Zr–O bond formed.", "structure_from": "r²SCAN+rVV10 in our DFT code relaxed it, after a search with a learned potential. That search was for the whole adsorbate and met this product on the way, so other products may lie lower, and the barrier to it wasn't calculated. In that functional it lies at -2.34 eV from the clean slab and the free adsorbate.", "series": ["Core levels of the products of the adsorption of the carboxylic acids, RCOOH, on hydroxylated monoclinic ZrO₂(-111), with 4.5 bridging OH per nm², changing the group R", "Core levels of the products of the adsorption of HCOOH on hydroxylated crystalline oxides, changing the oxide", "Core levels of the products of the adsorption of HCOOH on monoclinic ZrO₂(-111), changing how the surface is ended"], "slab": "The slab was cut from the bulk crystal, with 3 trilayers, of which the lowest is held. Water was split on it, at places that were sought with the learned potential PET-MAD and ranked in r²SCAN+rVV10. Its back has the same ending, which is held too. Here its cell has 14 H, 80 O, 36 Zr and C in all, on 1.33 nm², which makes 0.75 of the added species per nm². Every OH bridges two Zr, whereas half of those on the like face of HfO₂ are terminal, so the two differ in their sites as well as their cation.", "definition": "A binding energy is the energy that takes one electron out of that atom's core shell, with the other electrons relaxed and the nuclei held, as in the main line of an X-ray photoelectron spectrum (XPS). It counts from the clean face's vacuum level, with the substrate's own lines held where they are on the clean face, as spectra are aligned in practice. A measured spectrum counts from the sample's Fermi level, and so lies several eV lower, so it's the distances between the lines here, the substrate's included, that compare with one. A shift is this line less the other, so that a positive one is a higher binding energy. Its initial-state part is the change in the depth of the shell's Kohn–Sham level without a hole, and its final-state part is the rest, which is negative where the hole is better screened. Satellites, multiplets and vibrations are left out.", "method": "Plane-wave PAW DFT in VASP 6.6.1, in r²SCAN, HSE06 and PBEsol, all on that one structure, with a cutoff of 450 eV, real-space projectors, Gaussian smearing of 0.05 eV, the Γ point, and the Coulomb kernel cut off across the vacuum. The PAW files are H, O, Zr_sv and C. Each energy is the difference of two self-consistent total energies, with and without the hole (ΔSCF). The hole is spherical and has no spin, and the rest of the core is frozen. The runs have no spin. The electron leaves the slab. Our own classical correction turns the thin slab, with a hole in every cell, into a thick solid with one hole. It treats the hole as a charge in a layered dielectric (after Komsa and Pasquarello, Phys. Rev. Lett. 110, 095505, 2013), whose permittivity is the slab's own answer to a field in r²SCAN. With a hole the bands' fillings are held, with few or no empty bands, so VASP's warnings of too few bands and of their order are expected. The energy is minimised until a step gains under 3 meV, or for at most 16 steps (twice, if those still gain over 30), in PBEsol from the ground state's orbitals, and then in each other functional from the last one's. That aims at the state which grows out of the ground state, though where the hole pulls an empty level down, electrons can drift into it. Charges are Bader's, from critic2, and count the hole's own. They're only a rough guide to a shift, since a hole makes its atom's basin swell, and the border between two atoms of one element moves easily. So a species' gain of Bader electrons overstates what the hole draws from the slab, most of all where its atom is bonded to the surface. A bond here is a distance within about 0.4 Å of the sum of two covalent radii.", "scale": "The calculation gives only differences, so each functional is made to match one measured line of each element, which no shift depends on: O 1s at 539.9 eV in H2O gas (as given by Ozaki et al., 2016); C 1s at 290.84 eV in CH4 gas (as given by Wang and Chong, 2025); Zr 3d5/2 at 178.8 eV from the Fermi level in zirconium (as given by the X-Ray Data Booklet), with HSE06 made to match r²SCAN on ZrCl4 gas instead. ", "known_errors": "Our lab check was on OH, water and small molecules on oxides, half of them on TiO₂. r²SCAN missed 14 measured shifts between two lines of one element in one sample by 0.30 eV on average, or 11% of their mean size (HSE06 by 0.31 eV and PBEsol by 0.29 eV), and by 1.1 at most, and had the right sign in 14 of the 14 of 0.2 eV or more. It missed 4 distances between lines of unlike elements by 0.34 eV on average, or 0.16% (HSE06 by 0.26 eV and PBEsol by 0.53 eV), and by 0.5 at most. That met our own marks. It had no case like this one, with such a species on this sort of substrate, so these values' errors may be larger. A transition metal's own line in a compound is less sure: r²SCAN missed 6 measured shifts of Ti, Cr, Fe and Co between gases by 0.45 eV on average, or 18% (HSE06 by 0.30 eV). The scale of Zr is set in a metallic crystal, and carries over to other materials less well. On such scales r²SCAN's binding energies of gases were off from measurements by -0.1 to +0.1 eV for Sn, -1.2 to -0.3 eV for Ti, -1.1 to -0.3 eV for Cr, +0.3 to +0.4 eV for Fe and +0.2 to +0.9 eV for Co (at most 0.3%), and no other element was tested. A distance between such a line and another element's has that error too, and shifts between like compounds should be surer. On the molecules by which we chose the PAW files, r²SCAN's shifts differed on average from those of all-electron PySCF, whose whole core relaxes, by 0.03 eV for O (2%; 8 molecules; 0.05 eV in the final-state part alone), 0.05 eV for C (1%; 10 molecules; 0.03 eV in the final-state part alone) and 0.05 eV for Zr (2%; 4 molecules; 0.05 eV in the final-state part alone). In tests on a few insulators and semiconductors, a line moved by 0.03 eV on average and 0.16 at most with the holes twice as far apart, at the same coverage (21 holes, in PBEsol); by 0.03 eV on average and 0.10 at most with a thicker slab (9 holes, in PBEsol); by 0.01 eV on average and 0.08 at most with a finer k-mesh (15 holes, in PBEsol); by 0.03 eV on average and 0.13 at most with a cutoff of 600 eV and exact projectors (9 holes, in r²SCAN). Between our thin slabs of one compound, the distance of the substrate's own lines from each other varies by up to about 0.4 eV (0.7 in SrTiO₃). No shift of a surface species from a free molecule was checked against measurements, and such a one also has the error of the face's vacuum level. The lines are for this coverage, and include the field of the species in the other cells. In three PBEsol tests outside metals, a quarter of the coverage moved a line by 0.14 to 0.37 eV, or 14 to 27% of the species' change to the vacuum level. A line also depends on its structure: bonds 0.02 Å shorter moved one molecule's Hf 4f by 0.22 eV.", "substrate": {"about": "Its own lines are of a hole on one atom near the clean slab's middle, which is only 5 Å under its outermost atoms, moved by their initial-state shifts to the mean of that element's atoms there.", "binding_energy_eV": {"Zr 3d5/2": {"r²SCAN": 186.1, "HSE06": 186.12, "PBEsol": 185.78}, "O 1s": {"r²SCAN": 534.66, "HSE06": 534.63, "PBEsol": 534.83}}, "standard_deviation_of_those_atoms'_levels_in_r²SCAN_eV": {"Zr": 0.05, "O": 0.22}, "electronic_permittivity_in_the_slab's_middle_in_r²SCAN": 4.9, "change_of_the_vacuum_level_from_the_clean_face's_in_r²SCAN_eV": -0.17}, "lines": [{"line": "O 1s", "atom": "O1", "which_is": "O in CHO2, bonded to C, and to Zr of the surface", "atoms_like_it_with_itself": 2, "bond_lengths_ang": {"C": [1.24], "surface Zr": [2.25]}, "height_over_the_clean_face's_outermost_heavy_atom_ang": 0.9, "binding_energy_eV": {"r²SCAN": 537.13, "HSE06": 537.12, "PBEsol": 537.17}, "shifts": [{"from": "the substrate's own line", "eV": {"r²SCAN": 2.47, "HSE06": 2.49, "PBEsol": 2.34}, "initial-state_part_in_r²SCAN_eV": 1.2, "final-state_part_in_r²SCAN_eV": 1.27}, {"from": "free HCOOH's O bonded to C", "eV": {"r²SCAN": -1.75, "HSE06": -1.75, "PBEsol": -1.79}, "initial-state_part_in_r²SCAN_eV": 0.31, "final-state_part_in_r²SCAN_eV": -2.06}], "in_r²SCAN": {"bader_charge_without_and_with_the_hole_e": [-1.23, -0.71], "species'_gain_of_bader_electrons_with_the_hole": 0.21, "range_of_the_like_atoms'_initial-state_shifts_from_this_one_eV": [0.0, 0.14], "correction_for_the_hole's_images_already_included_eV": 2.51}}, {"line": "C 1s", "atom": "C2", "which_is": "C in CHO2, bonded to H and 2 O", "atoms_like_it_with_itself": 1, "bond_lengths_ang": {"H": [1.1], "O": [1.24, 1.27]}, "height_over_the_clean_face's_outermost_heavy_atom_ang": 1.2, "doubt": "Its energy was slow to settle, probably as electrons drifted into a level that the hole pulls down. So every functional's value may include some or all of that transfer, and a measured line may be split, or lie higher. ", "binding_energy_eV": {"r²SCAN": 293.58, "HSE06": 293.93, "PBEsol": 293.35}, "shifts": [{"from": "free HCOOH's C bonded to H and 2 O", "eV": {"r²SCAN": -2.15, "HSE06": -1.98, "PBEsol": -2.24}, "initial-state_part_in_r²SCAN_eV": 0.12, "final-state_part_in_r²SCAN_eV": -2.27}], "in_r²SCAN": {"bader_charge_without_and_with_the_hole_e": [1.68, 0.51], "species'_gain_of_bader_electrons_with_the_hole": 0.35, "correction_for_the_hole's_images_already_included_eV": 2.49}}, {"line": "Zr 3d5/2", "atom": "Zr3", "which_is": "surface Zr bonded to 6 O, and to O of the species", "atoms_like_it_with_itself": 2, "bond_lengths_ang": {"O": [2.06, 2.12, 2.16, 2.16, 2.19, 2.21], "species O": [2.29]}, "height_over_the_clean_face's_outermost_heavy_atom_ang": -1.8, "binding_energy_eV": {"r²SCAN": 186.23, "HSE06": 186.27, "PBEsol": 185.91}, "shifts": [{"from": "the substrate's own line", "eV": {"r²SCAN": 0.13, "HSE06": 0.14, "PBEsol": 0.13}, "initial-state_part_in_r²SCAN_eV": 0.05, "final-state_part_in_r²SCAN_eV": 0.08}], "in_r²SCAN": {"bader_charge_without_and_with_the_hole_e": [2.65, 2.7], "range_of_the_like_atoms'_initial-state_shifts_from_this_one_eV": [0.0, 0.22], "correction_for_the_hole's_images_already_included_eV": 2.19}}, {"line": "O 1s", "atom": "O4", "which_is": "surface O bonded to 2 H and Zr", "atoms_like_it_with_itself": 1, "bond_lengths_ang": {"H": [0.98, 0.98], "Zr": [2.34]}, "hydrogen_bonds": ["donated to O, 2.03 Å from the H", "donated to O, 1.83 Å from the H"], "height_over_the_clean_face's_outermost_heavy_atom_ang": 0.6, "binding_energy_eV": {"r²SCAN": 537.96, "HSE06": 537.98, "PBEsol": 537.85}, "shifts": [{"from": "the substrate's own line", "eV": {"r²SCAN": 3.3, "HSE06": 3.35, "PBEsol": 3.02}, "initial-state_part_in_r²SCAN_eV": 1.29, "final-state_part_in_r²SCAN_eV": 2.01}], "in_r²SCAN": {"bader_charge_without_and_with_the_hole_e": [-1.32, null], "correction_for_the_hole's_images_already_included_eV": 2.45}}, {"line": "Zr 3d5/2", "atom": "Zr5", "which_is": "surface Zr bonded to 7 O", "atoms_like_it_with_itself": 1, "bond_lengths_ang": {"O": "2.04 to 2.34"}, "height_over_the_clean_face's_outermost_heavy_atom_ang": -1.6, "binding_energy_eV": {"r²SCAN": 185.88, "HSE06": 185.9, "PBEsol": 185.58}, "shifts": [{"from": "the substrate's own line", "eV": {"r²SCAN": -0.22, "HSE06": -0.23, "PBEsol": -0.2}, "initial-state_part_in_r²SCAN_eV": -0.36, "final-state_part_in_r²SCAN_eV": 0.14}], "in_r²SCAN": {"bader_charge_without_and_with_the_hole_e": [2.66, 2.72], "correction_for_the_hole's_images_already_included_eV": 2.18}}], "agreement_of_the_functionals": {"shifts_whose_sign_they_agree_on": 6, "shifts_whose_sign_they_disagree_on": 0, "their_mean_span": "0.13 eV, or 8% of the shifts' mean size"}, "clean_face's_top_atoms'_binding_energies_in_r²SCAN_eV": ["O bonded to H and 2 Zr, 0.0 Å deep: 535.68", "O bonded to H and 2 Zr, 0.3 Å deep: 536.22", "Zr bonded to 7 O, 1.2 Å deep: 186.55", "O bonded to 3 Zr, 1.2 Å deep: 534.07", "Zr bonded to 6 O, 1.7 Å deep: 185.88", "O bonded to 4 Zr, 2.6 Å deep: 534.58", "Zr bonded to 7 O, 2.0 Å deep: 186.24", "O bonded to 3 Zr, 1.8 Å deep: 534.34", "O bonded to 3 Zr, 2.8 Å deep: 534.17"], "structure": {"about": "In Å, with z along the outward normal. The atoms with lines are numbered, and the rest of the species and the slab's nearest atoms follow.", "cell_ang": [[11.97, 0.0, 0.0], [-4.981, 11.115, 0.0], [0.0, 0.0, 23.0]], "atoms": ["O1 0.00 0.00 0.00", "C2 -1.16 -0.33 0.32", "Zr3 -2.25 -1.36 -2.62", "O4 -4.69 0.31 -0.24", "Zr5 -5.39 -0.13 -2.44", "O -2.11 -0.62 -0.47", "H -1.39 -0.35 1.40", "H -4.40 1.24 -0.34", "H -3.85 -0.18 -0.12", "O -5.43 -0.53 -4.44", "O -5.79 1.88 -2.21", "O -4.15 -1.96 -2.11", "O -6.65 -1.67 -1.77", "O -3.39 0.47 -2.74", "O -1.88 -3.36 -3.24", "O -0.23 -1.85 -2.00", "O -0.97 0.24 -3.41", "O -2.66 -1.42 -4.80", "Zr 0.76 0.19 -2.10", "O -7.52 0.34 -3.18", "O -0.35 2.06 -1.78", "O -9.50 -0.88 -1.17", "O -3.36 2.80 -1.10", "H -9.05 -0.42 -0.46", "Zr -1.54 -3.26 -5.33", "Zr -7.17 0.45 -5.29", "Zr -8.41 -1.65 -2.88", "Zr -2.13 2.07 -2.86", "H -3.41 -3.90 -0.61", "Zr -1.34 0.14 -5.62", "Zr -5.68 -3.57 -2.11"]}, "run_times": ["the ground state of a slab in VASP, in PBEsol and then r²SCAN and then HSE06, with its answer to a field (131 atoms): 3,168 s on 16 vCPUs (AMD EPYC).", "a core hole of a slab in VASP, in PBEsol and then r²SCAN and then HSE06, 5 runs (131 atoms): 1,449 to 2,250 s each on 16 vCPUs (AMD EPYC, Intel Xeon)."]}